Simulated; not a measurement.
{"formula": "Pd3Ga", "space_group": "Cmcm", "property": "orbital make-up of the electronic states", "method": {"name": "r²SCAN, with Löwdin's projections of the states", "program": "our DFT code", "known_error": "In our tests on 61 crystals, our DFT code and VASP agreed within 0.05 eV on a centre and 1 point on a share nine times in ten, but another choice of orbitals often changes a share by 10 to 60% of itself, and typically moves a centre by 0.1 eV, or by 0.3 for an early metal's d and 0.7 for a metal's p."}, "notes": ["Our DFT code projects the states on free atoms' orbitals, made orthogonal by Löwdin's method, and our own script averages over energy, so counts and shares are approximate.", "A shell's centre is the mean energy of the middle 80% of its filled states, over all its element's atoms, and its marks are the means around their 10% and 90% points. Its count includes its share of the bonds, so a formally empty shell has one too.", "Energies are from the Fermi level, and states are counted down to −12 eV, or −17 for Ga 4s and Ga 4p. A shell may have gaps between its marks, so its centre is a mean and needn't be a level. Weight in a distant band can pull a mark far out, and the centre too.", "Densities of states are of both spins, and are converged to about 5%, except beside narrow peaks and in dips. Those at the Fermi level are averaged over about 0.1 eV, so beside a steep edge they take in its tail.", "The rest of the states lies in shells that aren't named, such as most elements' outer s, or in no orbital, as between the atoms. Most metals' empty p shells aren't projected on, so their neighbours' counts and shares take in part of that weight."], "caution": "The crystal's structure or ground state is in some doubt; see the notes after the results.", "structure": {"cell": {"a": 2.883, "b": 10.586, "c": 7.734}, "sites": [["Pd", "4c", 0, 0.0401, 0.25], ["Pd", "8f", 0, 0.3682, 0.0469], ["Ga", "4c", 0, 0.7397, 0.25]], "relaxed_in": "r²SCAN", "starting_structure": "a calculated one from the Alexandria database"}, "values": {"filled_shells": {"Pd 4d": {"electrons_per_atom": 9.3, "centre_eV": -2.7, "lower_mark_eV": -4.6, "upper_mark_eV": -0.9}, "Ga 4s": {"electrons_per_atom": 1.1, "centre_eV": -7.19, "lower_mark_eV": -9.1, "upper_mark_eV": -1.8}, "Ga 4p": {"electrons_per_atom": 2.0, "centre_eV": -4.01, "lower_mark_eV": -6.8, "upper_mark_eV": -1.1}}, "states_at_the_fermi_level_per_eV_per_atom": 0.41, "mean_states_per_eV_per_atom_in_ranges_from_the_fermi_level": {"−1.5 to 0 eV": 1.15, "−0.3 to 0 eV": 0.43, "0 to 0.3 eV": 0.37, "0 to 1.5 eV": 0.31}, "shares_at_the_fermi_level_percent": {"Pd 4d": 61, "Ga 4p": 17, "Ga 4s": 7, "the rest": 14}, "states_at_the_fermi_level_per_eV_per_atom_of_its_element": {"Pd 4d": 0.34, "Ga 4s": 0.12, "Ga 4p": 0.28}}, "ground_state": {"method": "r²SCAN", "program": "our DFT code", "energy_above_hull_meV_per_atom": 20, "magnetic_order": "none"}, "notes_on_the_results": {"notes": ["Within 1.5 eV of the Fermi level the density of states, per eV and atom and averaged over about 0.1 eV, is highest (1.71) at −0.85 eV. Within 1.5 eV of the Fermi level it is lowest (0.28) at +1.25 eV.", "The remaining notes are on the crystal's structure and ground state.", "Another structure of this formula, one built by analogy with a form of Pt₃Ga, in space group P4/mbm, lies 5 meV per atom below the crystal."]}, "run_times": {"this_property": ["Our DFT code, r²SCAN single point with density of states (8 atoms, 845 k-points, 5,184-point k-mesh for the density of states): 47 s on 16 vCPUs (Intel Xeon)."]}}